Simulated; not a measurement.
{"formula": "ScPd5Sn", "space_group": "P4/mmm", "property": "orbital make-up of the electronic states", "method": {"name": "r²SCAN, with Löwdin's projections of the states", "program": "our DFT code", "known_error": "In our tests on 61 crystals, our DFT code and VASP agreed within 0.05 eV on a centre and 1 point on a share nine times in ten, but another choice of orbitals often changes a share by 10 to 60% of itself, and typically moves a centre by 0.1 eV, or by 0.3 for an early metal's d and 0.7 for a metal's p."}, "notes": ["Our DFT code projects the states on free atoms' orbitals, made orthogonal by Löwdin's method, and our own script averages over energy, so counts and shares are approximate.", "A shell's centre is the mean energy of the middle 80% of its filled states, over all its element's atoms, and its marks are the means around their 10% and 90% points. Its count includes its share of the bonds, so a formally empty shell has one too.", "Energies are from the Fermi level, and states are counted down to −12 eV, or −17 for Sc 3d, Sn 5s and Sn 5p. A shell may have gaps between its marks, so its centre is a mean and needn't be a level. Weight in a distant band can pull a mark far out, and the centre too.", "Densities of states are of both spins, and are converged to about 5%, except beside narrow peaks and in dips. Those at the Fermi level are averaged over about 0.1 eV, so beside a steep edge they take in its tail.", "The rest of the states lies in shells that aren't named, such as most elements' outer s, or in no orbital, as between the atoms. Most metals' empty p shells aren't projected on, so their neighbours' counts and shares take in part of that weight.", "The d shell of Sc is wide enough to take in part of the neighbours' states, so its weight in the filled states and at the Fermi level can be too high.", "These states are calculated without spin–orbit coupling, which would split Sn 5p."], "values": {"filled_shells": {"Sc 3d": {"electrons_per_atom": 1.7, "centre_eV": -2.57, "lower_mark_eV": -4.5, "upper_mark_eV": -0.5}, "Pd 4d": {"electrons_per_atom": 9.4, "centre_eV": -2.85, "lower_mark_eV": -4.5, "upper_mark_eV": -1.3}, "Sn 5s": {"electrons_per_atom": 1.4, "centre_eV": -7.89, "lower_mark_eV": -9.1, "upper_mark_eV": -2.3}, "Sn 5p": {"electrons_per_atom": 2.6, "centre_eV": -3.31, "lower_mark_eV": -5.3, "upper_mark_eV": -0.7}}, "states_at_the_fermi_level_per_eV_per_atom": 0.21, "mean_states_per_eV_per_atom_in_ranges_from_the_fermi_level": {"−1.5 to 0 eV": 0.78, "−0.3 to 0 eV": 0.26, "0 to 0.3 eV": 0.2, "0 to 1.5 eV": 0.23}, "shares_at_the_fermi_level_percent": {"Pd 4d": 22, "Sn 5p": 19, "Sc 3d": 17, "Sn 5s": 5, "the rest": 38}, "states_at_the_fermi_level_per_eV_per_atom_of_its_element": {"Sc 3d": 0.25, "Pd 4d": 0.068, "Sn 5s": 0.07, "Sn 5p": 0.28}}, "structure": {"cell": {"a": 4.021, "c": 7.408}, "sites": [["Sc", "1a", 0, 0, 0], ["Pd", "1c", 0.5, 0.5, 0], ["Pd", "4i", 0, 0.5, 0.2642], ["Sn", "1d", 0.5, 0.5, 0.5]], "relaxed_in": "r²SCAN", "starting_structure": "a calculated one from the Alexandria database"}, "ground_state": {"method": "r²SCAN", "program": "our DFT code", "energy_above_hull_meV_per_atom": 11, "magnetic_order": "none"}, "notes_on_the_results": {"notes": ["Within 1.5 eV of the Fermi level the density of states, per eV and atom and averaged over about 0.1 eV, is highest (1.29) at the lower end of that range. Within 1.5 eV of the Fermi level it is lowest (0.11) at +0.60 eV."]}, "run_times": {"this_property": ["Our DFT code, r²SCAN single point with density of states (7 atoms, 405 k-points, 2,304-point k-mesh for the density of states): 39 s on 4 vCPUs (AMD EPYC)."]}}